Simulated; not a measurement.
{"formula": "CuFeRh4S8", "space_group": "F-43m", "property": "refractive index and optical absorption", "method": {"name": "r²SCAN by independent particles, moved to HSE06's gap, without excitons, local fields, phonons or spin–orbit coupling", "program": "dft", "known_error": "We have no test on magnets, and in our tests on 54 other crystals with direct gaps over 1.2 eV, it missed the refractive index measured below the gap by 3% on average."}, "notes": ["HSE06 can open a false gap in a magnetic chalcogenide, pnictide or intermetallic compound of V, Cr, Fe, Co or Ni that is really a metal, or make a real gap far too wide: in one of our tests three times the measured one.", "The onsets share the error of HSE06's gap. In our tests on 44 magnetic insulators of 3d metals, HSE06 missed the measured gap, mostly an edge of absorption, by 0.7 eV on average, and was usually too wide.", "The remaining notes are on the crystal's structure and ground state.", "r²SCAN's large moments can open a gap in a chalcogenide or pnictide of Fe, Co or Ni that is really a metal, as FeSe is, though a real gap may also be over twice as wide.", "r²SCAN can choose the wrong magnetic order, or give one to a crystal that really has none."], "caution": "Some of these results are doubtful; see the notes after them.", "structure": {"cell": {"a": 9.854}, "sites": [["Cu", "4a", 0, 0, 0], ["Fe", "4c", 0.25, 0.25, 0.25], ["Rh", "16e", 0.6265, 0.6265, 0.6265], ["S", "16e", 0.3837, 0.3837, 0.3837], ["S", "16e", 0.8648, 0.8648, 0.8648]], "relaxed_in": "r²SCAN", "starting_structure": "a calculated one from the Materials Project"}, "values": {"refractive_index_at_long_wavelengths": 4.07, "electronic_permittivity": 16.5, "refractive_index_at_589_nm": 3.38, "abbe_number": null, "onset_of_direct_absorption_at_1_per_μm_eV": 1.31, "onset_above_band_gap_eV": 0.03, "onset_of_direct_absorption_at_10_per_μm_eV": 1.33, "direct_absorption_at_589_nm_per_μm": 42, "efficiency_of_an_ideal_solar_cell_0.5_μm_thick_by_direct_absorption_percent": 32.2}, "ground_state": {"method": "r²SCAN", "program": "dft", "energy_above_hull_meV_per_atom": 0, "magnetic_order": "antiferromagnetic"}, "notes_on_the_results": {"notes": ["Every transition is moved up by 0.76 eV, which makes the least direct gap 1.31 eV, as in HSE06. The band gap in HSE06 is 1.28 eV, and without phonons nothing is absorbed between the two.", "The transition across r²SCAN's least direct gap is weak: its Kane energy 2|p|²/m is 0.15 eV, as a mean over polarisations. The first transition at that point whose mean Kane energy is 1 eV or more lies 1.71 eV higher. But absorption is strong just above that gap, so the transition across the least direct gap doesn't describe the edge.", "Up to 8 eV, the mean ε₂, smoothed by 0.1 eV, has peaks of 21 at 1.5 eV, 14 at 3.4 eV and 6.1 at 6.9 eV.", "Light of 589 nm lies above the direct gap, so the index there is the real part of a complex one, which we haven't tested and which can change fast with the wavelength. The mean index doesn't rise from 656 nm to 486, where it is 3.76 and 3.66, so it has no Abbe number.", "Sunlight (AM1.5G) offers 36.4 mA/cm² above the band gap of 1.28 eV, of which a film 500 nm thick on a mirror, with no reflection at its front, absorbs 35.7. With only the radiative loss of a perfect absorber with that gap, a film's efficiency would be 32.2%. That is as uncertain as the absorption near the edge.", "The shift exceeds the gap that it corrects, so the strength of the absorption near the edge is uncertain. Where that absorption is strong, the index is uncertain too, even at long wavelengths. In a magnet one shift for all transitions is crude, and those within an ion's own shell, which colour many such crystals, are missing. Its magnetic order, with its orbitals, has less symmetry than the given structure, and so adds to any difference between polarisations. Domains, or warmth, would average that part out.", "The order of its spins splits polarisations that the given structure makes alike, so the spread of the onsets is unsure, and the birefringence may owe something to that order."]}, "run_times": {"this_property": ["HSE06 single point with band energies (28 atoms, 25 k-points, bands at 7 k-points, spin-polarised): 99 s on 32 vCPUs (AMD EPYC).", "r²SCAN single point with independent-particle optics (28 atoms, 108 k-points, 297 bands, k·p interpolation between the k-points, spin-polarised): 1.9 min on 16 vCPUs (AMD EPYC).", "r²SCAN single point with independent-particle optics (28 atoms, 108 k-points, 1 k-point for the optics, 88 empty bands, spin-polarised): 73 s on 16 vCPUs (AMD EPYC).", "Together these used 1.7 vCPU-hours."]}}